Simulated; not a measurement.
{"formula": "Zr4PtCu", "space_group": "P4/mmm", "property": "Bader charges", "method": {"name": "r²SCAN, with Bader's analysis of the density", "program": "our DFT code", "known_error": "In our tests on over 100 crystals, our DFT code's and VASP's mean charges of an element differed by 0.01 e in the median, and by about 0.3 e at most, in perchlorates, where our DFT code's match a calculation with all the electrons."}, "notes": ["A Bader charge is not an oxidation state: in a salt it's usually smaller, and in an alloy it also counts how the atoms share the space.", "Our own script averages the atoms' charges, and gives any maximum of the density on a bond between two like atoms of a non-metal or metalloid to those atoms.", "Electrons between the atoms, as in an electride, count as an atom's unless the density has a maximum there.", "The values leave out spin–orbit coupling."], "caution": "Some of these results are doubtful; see the notes after them.", "values": {"mean_charges_e": {"Zr": null, "Pt": -1.83, "Cu": -1.22}, "mean_basin_volumes_Å3": {"Zr": 17.7, "Pt": 24.9, "Cu": 20.1}, "electrons_outside_the_atoms_per_formula_unit": null}, "structure": {"cell": {"a": 3.306, "c": 10.833}, "sites": [["Zr", "2g", 0, 0, 0.3455], ["Zr", "2h", 0.5, 0.5, 0.1551], ["Pt", "1a", 0, 0, 0], ["Cu", "1d", 0.5, 0.5, 0.5]], "relaxed_in": "r²SCAN", "starting_structure": "a calculated one from the Open Quantum Materials Database"}, "ground_state": {"method": "r²SCAN", "program": "our DFT code", "energy_above_hull_meV_per_atom": 40, "magnetic_order": "none"}, "notes_on_the_results": {"notes": ["The density has maxima away from the nuclei, whose 0.53 electrons per formula unit belong to no atom.", "Some are so faint that a small change of the density could remove them. Zr has +0.89 e with them and about +0.76 without, so its charge is not settled.", "The basins leave out 2% of the cell, where the density is under 0.001 electrons per bohr³ or belongs to no atom.", "The remaining notes are on the crystal's structure and ground state.", "The crystal lies 40 meV per atom above another structure of this formula, one from Alexandria in space group I422."]}, "run_times": {"this_property": ["Our DFT code, r²SCAN single point with Bader charges (6 atoms, 726 k-points): 20 s on 4 vCPUs (AMD EPYC)."]}}